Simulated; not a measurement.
{"formula": "ZnS", "space_group": "F-43m", "property": "a dopant's or impurity's charge states, levels and formation energy", "of": {"defect": "interstitial Ag"}, "series": ["Guests between the atoms in ZnS (F-43m)", "Ag between the atoms in different crystals"], "results": {"r²SCAN": {"method": {"name": "r²SCAN supercell at one k-point, searched from several starting structures in PBEsol, corrected for its size, and set against HSE06's band edges, with the energies of the states that are stable or nearly so from a larger supercell of 128 atoms", "program": "VASP 6.6.1 for the supercells and the alignment of the band edges, and our DFT code for the host's permittivities, gap in HSE06 and competing phases, with our own scripts for the search, the relaxations and the size correction", "known_error": "As it's run here, against 10 measured levels of interstitials (all in Si or Ge), this method was 0.08 eV off on average, or 7% of the gap (18% at worst), where guessing mid-gap is 27% off. Any that it didn't find in the gap (2) count as at its edge. That passed our mark. As it's run here, against 33 measured levels of 4d and 5d metals on a site (21 in Si or Ge), this method was 0.18 eV off on average, or 14% of the gap (35% at worst), and mostly too high, where guessing mid-gap is 26% off. Any that it didn't find in the gap (5) count as at its edge. That passed our mark. The tests of the method as it's run here weren't blind: the calculation, and our rules for which values count, were refined after results on those cases had been seen, though nothing was fitted to them. Formation energies were checked only for 8 interstitial 3d metals in Si, and were 0.43 eV (16%) from measured ones on average, and mostly too low.", "formation_energies": "They are VASP's, all lowered by 0.02 eV, which is our DFT code's difference from it on single points at a charge of +1, each with its own elements. That is because VASP's PAW files here are lighter."}, "values": {"host_band_gap_in_HSE06_eV": 3.38, "stable_charges": [1, -1], "further_charges_may_be_stable": true, "transition_levels": [{"charges": "+1/-1", "above_valence_band_eV": 3.12, "below_conduction_band_eV": 0.26}], "formation_energy_with_fermi_level_at_valence_band_top_eV": {"+1": 0.68, "0": 3.86, "-1": 6.92}, "formation_energy_with_fermi_level_in_mid_gap_eV": 2.37, "growth_for_these_energies": {"favours_the_defect": "most", "chemical_potentials_from_elements_at_0_K_eV": {"Ag": 0.0}, "in_equilibrium_with": ["elemental Ag"]}, "capture_of_a_carrier": {"charge_before": -1, "captures": "hole", "zero_phonon_line_eV": 3.06, "relaxation_energy_eV": 0.52, "mean_phonon_energy_meV": 31, "huang_rhys_factor": 16.7, "classical_barrier_to_nonradiative_capture_eV": 3.06, "emission_peak_if_radiative_eV": 2.53, "emission_width_at_300_K_eV": 0.41}}, "bader_charges": {"method": "Bader's partition of r²SCAN's density in our DFT code, on VASP's structures and spins, in units of e. They are usually much smaller than formal charges.", "by_the_cell's_charge": {"+1": {"guest": 0.33, "nearest_neighbours": [{"element": "Zn", "count": 6, "mean_charge": 0.97, "in_the_perfect_crystal": 0.97}, {"element": "S", "count": 4, "mean_charge": -0.94, "in_the_perfect_crystal": -0.97}]}, "−1": {"guest": 0.33, "nearest_neighbours": [{"element": "Zn", "count": 1, "mean_charge": 0.21, "in_the_perfect_crystal": 0.97}, {"element": "S", "count": 3, "mean_charge": -0.94, "in_the_perfect_crystal": -0.97}]}}}, "second_code": {"method": "Our DFT code repeated the stable states in r²SCAN as single points on VASP's structures and spins, with its own PAW files and its own energies of the elements. It then searched each for a lower electronic state, with the spin free and the atoms held. The structures, the band edges, any change in a larger supercell and any hydrogen-like estimate are taken from the first calculation, so those aren't checked.", "levels_above_valence_band": {"(+1/−1)": {"VASP_eV": 3.12, "dft_eV": 3.12, "difference_as_percent_of_the_gap": 0.2}}, "formation_energy_from_the_elements_in_mid_gap": {"VASP_eV": 2.39, "dft_eV": 2.37, "difference_as_percent": -0.8}, "search_by_charge": {"+1": "It found no state more than 0.05 eV lower.", "−1": "It found no state more than 0.05 eV lower."}}, "g0w0": {"method": "Our DFT code ran G₀W₀ from r²SCAN, without spin–orbit coupling, on the host's own cell, with a k-mesh of 4×4×4, and on the defect's closed shells, with the supercell's 54 sites and one k-point. A closed shell's quasiparticle gives the level with the atoms held, and our own code corrects that for the cell's size, taking its charge as a point. VASP's energy of the relaxation that follows is added where an electron leaves, and subtracted where one arrives. A level that takes several electrons at once is the mean of its steps. These levels weren't converged in the cell's size or checked against measurements, and a d or f level can depend strongly on the functional from which G₀W₀ starts.", "host's_gap_eV": 3.76, "levels": {"(+1/−1)": {"r²SCAN's_level_as_percent_of_HSE06's_gap": 92, "G₀W₀'s_level_above_its_valence_band_eV": 3.46, "as_percent_of_its_gap": 92, "steps": [{"from_charge": 1, "to_charge": 0, "G₀W₀'s_level_with_the_atoms_held_eV": 4.05, "r²SCAN's_relaxation_energy_eV": 0.52, "change_in_a_larger_supercell_eV": -0.01}, {"from_charge": -1, "to_charge": 0, "G₀W₀'s_level_with_the_atoms_held_eV": 2.92, "r²SCAN's_relaxation_energy_eV": 0.52, "change_in_a_larger_supercell_eV": -0.05}]}}}}, "HSE06": {"method": {"name": "HSE06 supercell at one k-point, with the atoms relaxed from where r²SCAN left them after a search in PBEsol, and corrected for its size, with r²SCAN's changes of energy in a larger supercell of 128 atoms", "program": "Our DFT code, after the semilocal runs in VASP 6.6.1, with our own scripts for the search, the relaxations and the size correction", "known_error": "As it's run here, against 9 measured levels of interstitials (all in Si or Ge), this method was 0.13 eV off on average, or 12% of the gap (28% at worst), where guessing mid-gap is 26% off. Any that it didn't find in the gap (2) count as at its edge. That missed our pass mark, since it lacked over a fifth of the levels. It gave no value for 1 more. As it's run here, against 33 measured levels of 4d and 5d metals on a site (21 in Si or Ge), this method was 0.12 eV off on average, or 10% of the gap (32% at worst), and mostly too high, where guessing mid-gap is 26% off. Any that it didn't find in the gap (6) count as at its edge. That passed our mark. The tests of the method as it's run here weren't blind: the calculation, and our rules for which values count, were refined after results on those cases had been seen, though nothing was fitted to them."}, "values": {"host_band_gap_eV": 3.38, "stable_charges": [1, -1], "further_charges_may_be_stable": true, "transition_levels": [{"charges": "+1/-1", "above_valence_band_eV": 3.27, "below_conduction_band_eV": 0.11}]}}, "DD-RSH-CAM": {"method": {"name": "DD-RSH-CAM supercell at one k-point, with the atoms relaxed from where r²SCAN left them after a search in PBEsol, and corrected for its size, with r²SCAN's changes of energy in a larger supercell of 128 atoms", "program": "Our DFT code, after the semilocal runs in VASP 6.6.1, with our own scripts for the search, the relaxations and the size correction", "known_error": "As it's run here, against 9 measured levels of interstitials (all in Si or Ge), this method was 0.23 eV off on average, or 20% of the gap (54% at worst), and mostly too high, where guessing mid-gap is 26% off. Any that it didn't find in the gap (2) count as at its edge. That missed our pass mark, since it lacked over a fifth of the levels. It gave no value for 1 more. As it's run here, against 31 measured levels of 4d and 5d metals on a site (21 in Si or Ge), this method was 0.17 eV off on average, or 13% of the gap (32% at worst), and mostly too high, where guessing mid-gap is 25% off. Any that it didn't find in the gap (6) count as at its edge. That passed our mark. It gave no value for 2 more. The tests of the method as it's run here weren't blind: the calculation, and our rules for which values count, were refined after results on those cases had been seen, though nothing was fitted to them."}, "values": {"host_band_gap_eV": 4.09, "stable_charges": [1, -1], "further_charges_may_be_stable": true, "transition_levels": [{"charges": "+1/-1", "above_valence_band_eV": 3.85, "below_conduction_band_eV": 0.24}]}}}, "agreement": "The functionals r²SCAN, HSE06 and DD-RSH-CAM agree that this defect can turn positive (a donor level) or negative (an acceptor level), and that it is stable at a charge of +1 and −1. A level counts here however deep it is, and needn't dope the crystal. Further charges may be stable in each. The one level that can be compared is (+1/−1): r²SCAN, HSE06 and DD-RSH-CAM put it 92%, 97% and 94% of the way up their gaps, and differ by 5% of the gap. These results aren't independent: the hybrids start from r²SCAN's structures and spins, or from each other's, and try no other charge, and r²SCAN takes HSE06's band edges.", "formation_energy_from_the_elements_in_mid_gap": {"about": "The guest comes from its element at 0 K, and any atom that it replaces returns to its own, so no compound limits their chemical potentials. The Fermi level is in the middle of HSE06's gap, and each method has its own lowest charge there. The elements have r²SCAN's structures and magnetic orders in each method, but for weak moments and moves worth under 0.05 eV, and any change that r²SCAN found in a larger supercell is added in each. Unless it's noted otherwise, the r²SCAN and rev-vdW-DF2 values are VASP's, shifted by our DFT code's difference from it on single points in r²SCAN. The HSE06 value comes from the same code and supercells as its levels, with no dispersion forces. The rev-vdW-DF2 value comes from single points in VASP on r²SCAN's structures and spins, at each charge within 0.5 eV of the lowest in r²SCAN. HSE06's and rev-vdW-DF2's formation energies haven't been checked against measurements.", "r²SCAN": {"program": "VASP, shifted towards our DFT code", "charge": 1, "energy_eV": 2.37}, "HSE06": {"program": "our DFT code", "charge": 1, "energy_eV": 2.37, "by_charge_with_fermi_level_at_valence_band_top_eV": {"+1": 0.68, "−1": 7.22}}, "rev-vdW-DF2": {"program": "VASP, shifted towards our DFT code", "charge": 1, "energy_eV": 2.41}, "agreement": {"on_the_sign": "they agree", "spread_eV": 0.04, "spread_as_percent_of_the_mean_size": 2}}, "explaining_quantities": {"about": "These are for the first supercell, and the charges that came out stable, except those whose energy is only an estimate. Each functional relaxes from the last one's structure, and stops once it's predicted to gain under 8 meV more (16 in r²SCAN, after its first step), so distances may be a few hundredths of an Å off its own minimum, or still the last one's. One k-point can split bonds that should be equal, by as much as 6% for a soft centre in a narrow gap, and so a splitting of that size doesn't show a real distortion. A guest's move off its site may be false too. Orbitals are Kohn–Sham ones at the supercell's one k-point, which misses the band edges, and count from that functional's own valence-band top with no correction for the cell's charge, so they aren't transition levels. The nearest atoms needn't all be bonded.", "host_band_edges_on_r²SCAN's_structure_with_the_mean_potentials_aligned": {"r²SCAN": {"valence_band_top_eV": 0.0, "conduction_band_bottom_eV": 2.7}, "HSE06": {"valence_band_top_eV": -0.45, "conduction_band_bottom_eV": 2.92}}, "host_static_permittivity_in_r²SCAN_principal_values": [8.5, 8.5, 8.5], "r²SCAN": {"moments_and_shares": "within VASP's atomic spheres", "by_charge": {"+1": {"no_atom_moved_in_this_functional": true, "nearest_atoms_Å": {"S": [2.44, 2.44, 2.49, 2.49], "Zn": [2.72, 2.79, 2.79, 2.8, 2.8, 2.89]}, "largest_move_of_a_host_atom_Å": 0.16, "the_cell's_moment_μB": 0, "highest_filled_orbital": {"eV": -0.07, "percent_on_the_guest": 3}, "lowest_empty_orbital": {"eV": 3.3, "percent_on_the_guest": 11}}, "-1": {"nearest_atoms_Å": {"S": [2.37, 2.5, 2.51], "Zn": [2.53, 2.96]}, "largest_move_of_a_host_atom_Å": 1.78, "the_cell's_moment_μB": 0, "highest_filled_orbital": {"eV": 2.19, "percent_on_the_guest": 1}, "lowest_empty_orbital": {"eV": 3.68, "percent_on_the_guest": 2}}}}, "HSE06": {"moments_and_shares": "Hirshfeld's and Voronoi's, in our DFT code", "by_charge": {"+1": {"nearest_atoms_Å": {"S": [2.44, 2.44, 2.48, 2.48], "Zn": [2.73, 2.81, 2.81, 2.81, 2.82, 2.89]}, "largest_move_of_a_host_atom_Å": 0.15, "the_cell's_moment_μB": 0, "highest_filled_orbital": {"eV": -0.09, "percent_on_the_guest": 3}, "lowest_empty_orbital": {"eV": 4.07, "percent_on_the_guest": 9}}, "-1": {"nearest_atoms_Å": {"S": [2.35, 2.49, 2.49], "Zn": [2.54]}, "largest_move_of_a_host_atom_Å": 1.76, "the_cell's_moment_μB": 0, "highest_filled_orbital": {"eV": 2.57, "percent_on_the_guest": 1}, "lowest_empty_orbital": {"eV": 4.43, "percent_on_the_guest": 2}}}}, "DD-RSH-CAM": {"moments_and_shares": "Hirshfeld's and Voronoi's, in our DFT code", "by_charge": {"+1": {"nearest_atoms_Å": {"S": [2.43, 2.43, 2.47, 2.47], "Zn": [2.74, 2.81, 2.81, 2.82, 2.82, 2.89]}, "largest_move_of_a_host_atom_Å": 0.15, "the_cell's_moment_μB": 0, "highest_filled_orbital": {"eV": -0.11, "percent_on_the_guest": 2}, "lowest_empty_orbital": {"eV": 4.83, "percent_on_the_guest": 9}}, "-1": {"nearest_atoms_Å": {"S": [2.36, 2.51, 2.51], "Zn": [2.54, 2.94]}, "largest_move_of_a_host_atom_Å": 1.72, "the_cell's_moment_μB": 0, "highest_filled_orbital": {"eV": 2.91, "percent_on_the_guest": 1}, "lowest_empty_orbital": {"eV": 5.16, "percent_on_the_guest": 3}}}}}, "structure": {"host": {"relaxed_in": "r²SCAN", "relaxed_by": "our DFT code", "cell": {"a": 5.39}, "sites": [["Zn", "4a", 0, 0, 0], ["S", "4c", 0.25, 0.25, 0.25]], "starting_structure": "a measured one from the Crystallography Open Database"}, "defect_in_r²SCAN": {"supercell_vectors_Å": [[-8.085, 0.0, 8.085], [0.0, 8.085, 8.085], [-8.085, 8.085, 0.0]], "the_16_nearest_atoms_from_the_guest_by_charge_Å": {"+1": [["S", 1.44, -1.34, 1.44], ["S", -1.45, -1.34, -1.45], ["S", -1.4, 1.51, 1.4], ["S", 1.39, 1.51, -1.41], ["Zn", 0.01, -2.72, 0.01], ["Zn", 2.79, 0.1, 0.0], ["Zn", 0.0, 0.1, 2.79], ["Zn", -2.8, 0.1, -0.02], ["Zn", -0.02, 0.09, -2.8], ["Zn", 0.0, 2.89, -0.01], ["S", 1.36, -3.96, -1.37], ["S", -1.36, -3.97, 1.36], ["S", -1.36, -1.27, 4.05], ["S", 4.05, -1.27, -1.36], ["S", -4.05, -1.27, 1.35], ["S", 1.35, -1.27, -4.05]], "-1": [["S", -2.01, 0.89, -0.88], ["S", 1.12, -2.05, -0.89], ["S", 1.09, 0.91, 2.07], ["Zn", 0.53, -1.72, 1.78], ["Zn", -0.42, 2.09, -2.05], ["Zn", 2.42, -0.61, -2.1], ["Zn", 2.4, 2.12, 0.65], ["S", -1.78, -2.06, 2.1], ["S", 0.99, 0.72, -3.35], ["S", 0.98, 3.38, -0.69], ["Zn", -3.15, -0.64, -2.12], ["Zn", -3.15, 2.13, 0.67], ["S", 3.73, 0.72, -0.68], ["Zn", -0.34, -3.32, -2.06], ["Zn", -0.34, 2.1, 3.37], ["Zn", 2.28, -3.21, 0.84]]}}}, "notes": {"on all the methods": ["Charges from +3 to −1 were calculated, in a supercell of 54 atoms whose images lie 11.4 Å apart. There, at one mean-value k-point, away from Γ, VASP relaxed 94 defect structures with PBEsol, and then, with r²SCAN, the best at each charge that the defect held. A relaxation stops, often at its first step in the second functional, once it is predicted to gain under 4 meV more in the first or 8 meV in the second (16 after its first step), and that gain is counted. One that runs out of steps may have up to 50 meV left. The size correction (after Kumagai and Oba) uses a static permittivity of 8.5. Of the structures in PBEsol, 72 began from random places, at charges of +1, 0 and −1. An earlier best structure at each such charge was also relaxed further in PBEsol, towards a tolerance of 0.2 meV. Where PBEsol left other forms near the best there, the lowest few were relaxed in r²SCAN too. Last, three in PBEsol began from the best structure of a nearby charge. That stage, with its finds carried to nearby charges, lowered the first supercell's own state by 0.32 eV at 0 and 0.74 eV at −1. Since the first supercell's size can decide between close structures, two more of them, at a charge of +1, were relaxed in r²SCAN in a larger one too. No clearly lower state came of that.", "Only its likeliest places and some random ones were calculated, so a lower one may have been missed.", "A guest that takes a host atom's site, and leaves that atom between the others, can count as this defect too, but the search often misses such forms. The values aren't compared with those of the two as separate defects, which may cost less.", "Only the nearest neighbours are listed, so longer bonds may be left out.", "Every value leaves out spin–orbit coupling, which in r²SCAN narrows the host's gap by 0.02 eV (1%).", "The host was relaxed with its symmetry kept. On a coarser k-mesh that both codes took, VASP's gap with the supercell's PAW files differs from our DFT code's in HSE06 by −0.023 eV (−0.7%), and in DD-RSH-CAM by −0.018 eV (−0.4%).", "DD-RSH-CAM's share of exact exchange comes from the electronic permittivity in r²SCAN, and wasn't made self-consistent. Fitted to the screening in the random-phase approximation on r²SCAN's bands, its inverse range is 1.30 Å⁻¹.", "The search can still miss a lower structure. In 91 settled defects of a random sample, twelve further random starting structures at each charge that they held lowered the least energy at some Fermi level by over 0.1 eV in 11, in r²SCAN's first supercell. The median of those falls was 0.4 eV (17% of the gap), and the largest 1.9 eV. Counting unstable charges too, 27 of 424 states fell by over 0.1 eV. This record's search had one more round than was tested there, and how often that still misses a structure wasn't measured.", "At a charge of 0, the search's last stage replaced its earlier state, for a gain of under 0.5 eV. That earlier state could still be the lower in a larger supercell or a hybrid.", "To scale any error here, 0.1 eV is 3% of this crystal's gap in HSE06. The tests and other runs of ours that the methods' notes cite mostly used earlier builds of the programs."], "on r²SCAN": ["Aligned by the mean electrostatic potential, HSE06's valence-band top lies 0.45 eV below r²SCAN's, and its conduction-band bottom 0.22 eV above r²SCAN's, whose gap is 2.70 eV with the supercell's settings. Unless it is said below, a deep level stays put while those edges move, so its depth changes by that edge's shift.", "With r²SCAN, VASP also relaxed the states that are stable or nearly so in a larger supercell, of 128 atoms whose images lie 15.2 Å apart, and corrected them likewise. That changed their energies by −0.05 eV at +1, −0.06 eV at 0 and −0.11 eV at −1. The results include those changes, while the structures and the relaxation that follows a capture are the first cell's. Any other charge takes the change of the nearest one that was repeated. Counting from the valence-band top, the first cell alone gave (+1/−1) at 3.15 eV.", "The level (+1/−1) takes more than one electron at once, but there the charge 0 lies 0.06 eV higher, so near that a negative U isn't shown.", "At a charge of +1, it has 4 S at 2.44 to 2.49 Å and 6 Zn at 2.72 to 2.89 Å. At a charge of −1, it has 3 S at 2.37 to 2.51 Å and 1 Zn at 2.53 Å, and one Zn atom has moved 1.8 Å away from it.", "At a charge of −1 the defect can capture a hole from the valence-band top, which frees 3.06 eV. The atoms then move, by 3.1 amu^½ Å in mass-weighted distance, and give 0.52 eV to phonons, so the emission peaks at 2.53 eV. Of that relaxation, 0.12 eV is the correction for the cell's size, mostly for the ions' polarisation beyond it. The motion and its forces are only those within the cell. By the forces that set off that motion, the phonons' mean energy is 31 meV, and so the Huang–Rhys factor is 17. That makes the band 0.30 eV wide at half its height in the cold, and 0.41 eV at 300 K. The two states' parabolas cross 3.1 eV up, which is the classical barrier to capture without light. Any error in HSE06's gap passes into these energies. This capture is at the level (0/−1), 3.06 eV above the valence-band top and 0.32 eV below the conduction-band bottom. That isn't among the levels above, since the state at a charge of 0 misses being stable by 0.06 eV where it comes nearest. In that state, with one unpaired electron and 42% of the atoms' spin on one Zn, it has 3 S at 2.34 to 2.54 Å and 1 Zn at 2.51 Å, and one Zn atom has moved 1.7 Å away from it. Stiff modes rule the phonons' mean energy, so the Huang–Rhys factor is a lower bound. This isn't the light of a transition within Ag's own d or f shells, which wasn't calculated. In our tests of an earlier version of this method in GaN, emission peaks were 0.15 to 0.9 eV too low, or 4 to 26% of its gap.", "Where Ag has a partly filled d or f shell, its levels are less sure, since r²SCAN misplaces such a shell.", "HSE06 often makes so wide a gap too narrow, by a few tenths of an eV or, in the widest, by over 2 eV, so levels may lie further from one edge or both than is given, and one just inside the true gap may be missed. The edges' error also passes into the formation energies of charged states, and of those with a shallow or localised carrier.", "The chemical potentials rest on energies at 0 K in r²SCAN, by our DFT code, of the elements, the host and any competing phases, each relaxed within its symmetry and searched for lower magnetic states in small cells. Those phases were picked from lists of known and predicted crystals by earlier calculations and learned potentials' estimates, so one may have been missed. Unmeasured cells that seem to be only the host with a little of the guest weren't counted."], "on HSE06": ["Our DFT code then relaxed the perfect cell and three of the defect's structures in HSE06, on the same lattice. The perfect cell's atoms hardly moved. The valence-band top is the perfect cell's highest level, moved by HSE06's step from its k-point to the true top, and the gap of 3.4 eV is HSE06's by our DFT code.", "At each structure's end our DFT code searched for a lower electronic state, with the net spin free. The atoms were held in that search, so it can miss a state that is lower only once they have moved. For the states that count it found none more than 0.03 eV lower.", "With r²SCAN, VASP also relaxed the states that are stable or nearly so in a larger supercell, of 128 atoms whose images lie 15.2 Å apart, and corrected them likewise. That changed their energies by −0.05 eV at +1, −0.06 eV at 0 and −0.11 eV at −1. HSE06 wasn't run in that cell, and its energies at those charges are given the same changes. Any other charge takes the change of the nearest one that was repeated.", "As the Fermi level rises through the gap, the defect's charge goes from +1 to −1. (+1/−1) lies 3.27 eV above the valence-band top and 0.11 eV below the conduction-band bottom. It takes more than one electron at once, but there the charge 0 lies 0.07 eV higher by a hydrogen-like estimate, so near that a negative U isn't shown.", "Counting from the valence-band top, the study from r²SCAN's energies, in the same gap, has (+1/−1) at 3.12 eV.", "At a charge of +1, it has 4 S at 2.44 to 2.48 Å and 6 Zn at 2.73 to 2.89 Å. At a charge of −1, it has 3 S at 2.35 to 2.49 Å and 1 Zn at 2.54 Å, and one Zn atom has moved 1.8 Å away from it.", "The defect's own relaxation in HSE06 gained 0.00 eV at +1, 0.01 eV at 0 and 0.01 eV at −1.", "Where Ag has a partly filled d or f shell, its levels are less sure, since its starting structures and spins come from semilocal functionals, and a hybrid too can misplace such a shell.", "The level (+1/−1) lies so near the conduction-band bottom that the charge −1 may not be stable. HSE06 often makes so wide a gap too narrow, by a few tenths of an eV or, in the widest, by over 2 eV, so levels may lie further from one edge or both than is given, and one just inside the true gap may be missed."], "on DD-RSH-CAM": ["Our DFT code then relaxed the perfect cell and three of the defect's structures in DD-RSH-CAM, on the same lattice. The perfect cell's atoms hardly moved. The valence-band top is the perfect cell's highest level, moved by DD-RSH-CAM's step from its k-point to the true top, and the gap of 4.1 eV is DD-RSH-CAM's by our DFT code. DD-RSH-CAM's share of exact exchange falls from 100% at short range to 18% at long range, which is the inverse of the crystal's electronic permittivity, and is half way between at 0.4 Å.", "At each structure's end our DFT code searched for a lower electronic state, with the net spin free. The atoms were held in that search, so it can miss a state that is lower only once they have moved. For the states that count it found none more than 0.03 eV lower.", "With r²SCAN, VASP also relaxed the states that are stable or nearly so in a larger supercell, of 128 atoms whose images lie 15.2 Å apart, and corrected them likewise. That changed their energies by −0.05 eV at +1, −0.06 eV at 0 and −0.11 eV at −1. DD-RSH-CAM wasn't run in that cell, and its energies at those charges are given the same changes. Any other charge takes the change of the nearest one that was repeated.", "As the Fermi level rises through the gap, the defect's charge goes from +1 to −1. (+1/−1) lies 3.85 eV above the valence-band top and 0.24 eV below the conduction-band bottom. It takes more than one electron at once, but there the charge 0 lies 0.07 eV higher, so near that a negative U isn't shown.", "Counting from the valence-band top, the study from r²SCAN's energies, in HSE06's gap of 3.4 eV, has (+1/−1) at 3.12 eV. That puts (+1/−1) 0.26 eV below HSE06's conduction-band bottom.", "At a charge of +1, it has 4 S at 2.43 to 2.47 Å and 6 Zn at 2.74 to 2.89 Å. At a charge of −1, it has 3 S at 2.36 to 2.51 Å and 1 Zn at 2.54 Å, and one Zn atom has moved 1.7 Å away from it.", "The defect's own relaxation in DD-RSH-CAM gained 0.01 eV at +1, 0.03 eV at 0 and 0.04 eV at −1.", "The following capture's numbers are only for information, and aren't settled, since one of its two states isn't counted as stable. At a charge of −1 the defect can capture a hole from the valence-band top, which frees 3.78 eV. The atoms then move, by 3.3 amu^½ Å in mass-weighted distance, and give 0.54 eV to phonons, so the emission peaks at 3.24 eV. Of that relaxation, 0.12 eV is the correction for the cell's size, mostly for the ions' polarisation beyond it. The motion and its forces are only those within the cell. By the forces that set off that motion, the phonons' mean energy is 32 meV, and so the Huang–Rhys factor is 17. That makes the band 0.31 eV wide at half its height in the cold, and 0.42 eV at 300 K. The two states' parabolas cross 4.8 eV up, which is the classical barrier to capture without light. Any error in DD-RSH-CAM's gap passes into these energies. This capture is at the level (0/−1), 3.78 eV above the valence-band top and 0.31 eV below the conduction-band bottom. That isn't among the levels above, since the state at a charge of 0 misses being stable by 0.07 eV where it comes nearest. In that state, with one unpaired electron and 34% of the atoms' spin on one Zn, it has 3 S at 2.34 to 2.54 Å and 1 Zn at 2.52 Å, and one Zn atom has moved 1.6 Å away from it.", "Where Ag has a partly filled d or f shell, its levels are less sure, since its starting structures and spins come from semilocal functionals, and a hybrid too can misplace such a shell."]}, "run_times": ["HSE06 single point, with a search for lower states, in our DFT code (54 atoms): 101 s on 8 vCPUs (AMD EPYC).", "HSE06 relaxation, with a search for lower states, in our DFT code, 4 runs (54 to 55 atoms): 49 to 437 s each on 8 vCPUs (AMD EPYC, Intel Xeon).", "HSE06 band edges of the host in our DFT code (2 atoms): 5 s on 16 vCPUs (AMD EPYC).", "DD-RSH-CAM single point, with a search for lower states, in our DFT code, 2 runs (54 to 55 atoms): 145 to 205 s each on 8 vCPUs (AMD EPYC).", "DD-RSH-CAM relaxation, with a search for lower states, in our DFT code, 4 runs (54 to 55 atoms): 76 to 1,204 s each on 8 vCPUs (AMD EPYC, Intel Xeon).", "DD-RSH-CAM band edges of the host in our DFT code (2 atoms): 6 s on 16 vCPUs (AMD EPYC).", "HSE06 single point of a reference in our DFT code (1 atoms): 9 s on 8 vCPUs (AMD EPYC).", "r²SCAN single point, with a search for lower states, in our DFT code, 3 runs (54 to 55 atoms): 31 to 55 s each on 8 vCPUs (AMD EPYC, Intel Xeon).", "r²SCAN single point of a reference in our DFT code (1 atoms): 5 s on 8 vCPUs (AMD EPYC).", "G₀W₀ of the host in our DFT code (2 atoms): 8 s on 16 vCPUs (AMD EPYC).", "G₀W₀ of a doped supercell in our DFT code, 2 runs (55 atoms): 47 to 62 s each on 16 vCPUs (AMD EPYC)."]}